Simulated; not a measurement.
{"step": "cyclo[CCHCH(O)CHCHCH]* → CHCCHCHCHCHO*", "face": "Ru(0001)", "about": "Part of a network of reactions for the thermal atomic layer deposition of Ru on itself. The slab was cut from the crystal at rev-vdW-DF2's lattice (a = 2.711, c = 4.276 Å), and is 6.4 Å thick, with its lowest 50% of atoms held. In rev-vdW-DF2's tests of this slab with Cl, CO and an adatom, a finer k-mesh than the energies' moved an energy of adsorption by up to 0.01 eV (0.5%), a wider cell (where the site was the same) by 0.01 eV (0.6%), and more held layers by 0.07 eV (3.3%), where the percentages are of those energies' mean size.", "method": "Plane-wave PAW DFT in our DFT code. rev-vdW-DF2 made the structures and vibrations, from starts that learned potentials proposed, and r²SCAN+rVV10, optB88-vdW and RPBE are single points on those structures. optB88-vdW is close kin to rev-vdW-DF2, so their agreement shows little, and RPBE has no dispersion, so it binds large fragments too weakly. A star marks what is adsorbed. Each fragment is alone in its cell on a clean face, where a film that grows is crowded and rough. Energies are electronic, with no zero-point energy unless they say so. The slab is Ru64, with its lowest 32 atoms held, in a cell of 1.02 nm² by 25 Å, with a dipole correction. Its k-mesh is 2×2 shifted for structures and 3×3 shifted for energies, which are extrapolated from a Gaussian smearing of 0.2 eV. Each energy had a search for lower electronic states. rev-vdW-DF2's also tested for a magnet, and the other methods have spin only where it found one. Wavenumbers are with the slab held still, so by the reduced mass the stretch of a bond to one of its atoms is too low, by up to about half where that atom is much the lighter. Reactants and products are each at their lowest found, and apart, from runs that aren't among those timed here. Atoms count as bonded within 1.22 times the sum of their covalent radii plus 0.1 Å, and hollows of different stacking aren't told apart.", "search": "The learned potential PET-MAD began 18 scans and 40 guesses with the bonds half made, and refined the lowest, which it also tried at 24 other places. Another learned potential climbed from 32 copies of the lowest tops. DFT tried 3 of the lowest paths, and a lower one may exist. Moves between sites and conformers are taken to be faster than the step. One calculator jumped between all these structures, which is the likely cause of any warning on its trajectory's energy.", "known_errors": ["Against 15 barriers of small molecules on Ru, Rh, Ir and NiAl, derived from measurements (three are those of functionals that match molecular beams, one of them RPBE), the mean absolute error was 0.41 eV (46% of the mean size) in rev-vdW-DF2, 0.50 (55%) in r²SCAN+rVV10, 0.35 (39%) in optB88-vdW and 0.16 (18%) in RPBE. On average rev-vdW-DF2 put the 7 from the gas 0.56 eV (77%) too low, the 5 splittings on the surface 0.29 eV (31%) too low and the 3 recombinations 0.28 eV (22%) too high. In rev-vdW-DF2, 29 differences between them of over 0.2 eV (0.87 on average) were 58% off, and 86% had the right sign. So rev-vdW-DF2 missed our pass mark (0.2 eV and 25%, with differences under 50% off and 85% right in sign). RPBE met it. Trends between faces are barely tested. No measured case had a halogen, a precursor or a large ligand, or was on Mo or a silicide.", "A random 162 steps were searched again on PET-MAD alone, about three times as hard and from another seed. In rev-vdW-DF2 its top was over 0.1 eV lower (about 14% of a typical barrier) in 24, and that much higher in 11. Only 10 of the lower ones were converged saddles that lead to the products, and those were at most 0.5 eV lower.", "As a test of the program alone, VASP made r²SCAN+rVV10 single points on the same structures for 1099 steps of smaller fragments without spin. Its barriers differed from our DFT code's by a mean 0.004 eV (0.6% of their mean size), and by at most 0.03."], "outcome": "The top is a saddle that was converged on DFT's forces, with a negative curvature along its mode. DFT relaxations from its two sides gave the structures before and after it. Those could stop at 0.05 eV/Å, so either may be a shelf and no true minimum.", "top_above_the_reactants_eV": {"rev-vdW-DF2": 0.85, "r²SCAN+rVV10": 0.89, "optB88-vdW": 0.84, "RPBE": 0.84, "range": "0.05 eV, 6% of their mean size (0.05 eV without RPBE)"}, "reaction_energy_eV": {"rev-vdW-DF2": -0.62, "r²SCAN+rVV10": -0.77, "optB88-vdW": -0.52, "RPBE": -0.61, "range": "0.25 eV, 40% of their mean size (0.25 eV without RPBE)", "signs": "agree"}, "rates": {"about": "By transition-state theory, at kT/h over the highest in free energy of the top and the two sides, with no tunnelling, diffusion or count of equivalent paths. Where two fragments meet, a constant is per site, and is to be multiplied by both coverages. The adsorbate's atoms vibrate harmonically on a rigid slab, with imaginary modes and those under 50 cm⁻¹ raised to that, which understates the entropy of what is loosely bound.", "°C": [200, 300, 400], "forward": {"rev-vdW-DF2_zero_point_change_to_the_top_eV": -0.1, "rev-vdW-DF2_prefactor_over_the_top_at_300_°C_per_s": "2.4e+13", "log10_rate_constant_per_s": {"rev-vdW-DF2": [5.3, 6.8, 7.8], "r²SCAN+rVV10": [4.9, 6.4, 7.6], "optB88-vdW": [5.3, 6.8, 7.9], "RPBE": [5.4, 6.9, 7.9], "range": [0.5, 0.5, 0.3], "range_without_RPBE": [0.4, 0.4, 0.3]}}, "backward": {"rev-vdW-DF2_zero_point_change_to_the_top_eV": 0.01, "rev-vdW-DF2_prefactor_over_the_top_at_300_°C_per_s": "5.2e+12", "log10_rate_constant_per_s": {"rev-vdW-DF2": [-3.1, -0.3, 1.6], "r²SCAN+rVV10": [-5.0, -1.9, 0.3], "optB88-vdW": [-2.0, 0.6, 2.4], "RPBE": [-2.8, -0.1, 1.8], "range": [3.0, 2.5, 2.1], "range_without_RPBE": [3.0, 2.5, 2.1]}}}, "in_rev-vdW-DF2": {"apart": {"cyclo[CCHCH(O)CHCHCH]*": "O to 1 Ru; C to 1 Ru (×3); C to 3 Ru", "CHCCHCHCHCHO*": "C to 3 Ru (×2); C to 1 Ru (×3); C to 2 Ru; H to 1 Ru; O to 1 Ru"}, "along_the_path": {"before": {"eV_against_the_top_on_the_structures_mesh": -0.83, "parting_C2–C4_Å": 1.54, "bonded": "O to 1 Ru; C to 1 Ru (×3); C to 3 Ru"}, "top": {"eV_against_the_top_on_the_structures_mesh": 0.0, "parting_C2–C4_Å": 2.14, "bonded": "O to 1 Ru; C to 1 Ru (×4); C to 3 Ru"}, "after": {"eV_against_the_top_on_the_structures_mesh": -1.11, "parting_C2–C4_Å": 3.53, "bonded": "O to 1 Ru; C to 1 Ru (×3); C to 3 Ru (×2)"}}, "at_the_top": {"bonds_to_the_slab_Å": {"O1–Ru(s)": [2.07], "C4–Ru(s)": [2.0], "C6–Ru(s)": [2.06, 2.39, 2.42], "C7–Ru(s)": [2.16], "C9–Ru(s)": [2.5], "C11–Ru(s)": [2.17]}, "own_bonds_Å": {"O1–C2": 1.3, "C4–C6": 1.42, "C6–C7": 1.46, "C7–C9": 1.43, "C2–C11": 1.49, "C9–C11": 1.45}, "bader_charge_e": -0.93, "bader_charges_e": {"O1": -1.06, "C2": 0.72, "C4": -0.3, "C6": -0.26, "C7": -0.11, "C9": -0.09, "C11": -0.13}, "work_function_eV": {"clean": 5.3, "with_it": 4.46}, "d_band_centre_of_the_bonded_atoms_when_clean_eV": -1.46, "largest_move_of_a_slab_atom_Å": 0.12, "wavenumbers_cm-1": "454i 108 119 133 260 297 330 358 397 419 494 537 552 578 660 721 741 765 852 899 910 935 949 1015 1130 1234 1248 1289 1323 1341 1376 2893 2936 3019 3047 3066", "structure_Å": "O1 0.00 0.00 2.09; C2 0.06 -1.22 2.54; H3 -0.31 -1.33 3.58; C4 -1.64 -2.31 1.85; H5 -2.34 -1.91 2.59; C6 -1.30 -3.67 1.65; C7 -0.08 -4.30 2.16; H8 -0.11 -5.30 2.58; C9 1.12 -3.52 2.26; H10 2.02 -4.06 2.57; C11 1.21 -2.09 2.16; H12 2.15 -1.67 2.56; Ru(s) 0.31 0.30 0.06; Ru(s) -1.07 -2.00 -0.05; Ru(s) -2.43 -4.43 0.10; Ru(s) 0.35 -4.41 0.05; Ru(s) 1.68 -2.05 0.03"}}, "run_times": ["a search for a fragment's poses with the learned potential PET-MAD (76 atoms): 279 s on 16 vCPUs (AMD EPYC).", "a search for a step's saddles with the learned potential PET-MAD (76 atoms): 761 s on 16 vCPUs (AMD EPYC).", "rev-vdW-DF2 search for a saddle and its ends in our DFT code, with the learned potential PET-MAD choosing the steps, 2 runs (76 atoms): 418 to 508 s each on 16 vCPUs (AMD EPYC).", "rev-vdW-DF2 relaxation of a slab in our DFT code (64 atoms): 29 s on 16 vCPUs (AMD EPYC).", "rev-vdW-DF2 single point on a slab in our DFT code, with a search for lower electronic states, 3 runs (64 to 76 atoms): 18 to 319 s each on 16 vCPUs (AMD EPYC).", "r²SCAN+rVV10 single point on a slab in our DFT code, with a search for lower electronic states, 2 runs (64 to 76 atoms): 115 to 190 s each on 16 vCPUs (AMD EPYC).", "optB88-vdW single point on a slab in our DFT code, with a search for lower electronic states, 2 runs (64 to 76 atoms): 35 to 64 s each on 16 vCPUs (AMD EPYC).", "RPBE single point on a slab in our DFT code, with a search for lower electronic states, 2 runs (64 to 76 atoms): 31 to 54 s each on 16 vCPUs (AMD EPYC).", "searches for saddles and their ends with a learned potential, and not DFT (76 atoms): 17 s on one shared H100.", "rev-vdW-DF2 force constants of an adsorbate by finite differences in our DFT code, 2 runs (76 atoms): 527 to 556 s each on 16 vCPUs (AMD EPYC)."]}